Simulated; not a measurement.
{"formula": "Sc6Sn2BiTe3", "space_group": "C2/m", "property": "optical response and colour of a metal", "method": {"name": "r²SCAN+rVV10", "program": "dft", "known_error": "In our tests on 21 metals, its reflectance near 633 nm missed the measured one by 4 percentage points in the median, but by 19 to 28 in copper, TiN and AuAl₂, and in an earlier test by 38 in VN."}, "notes": ["The spectrum is that of independent particles, without local fields or spin–orbit coupling. The free electrons' damping isn't calculated, but taken as 0.1 eV. The transitions between bands are smeared by 0.1 eV, and their lifetimes, which would smooth peaks and dips, are left out.", "A reflectance is a flat surface's at normal incidence, and the colour is that of its mirror reflection in daylight. They and ε are means over polarisations. The film is free-standing and has that mean ε, and the sunlight is AM1.5G. The sphere is far smaller than the wavelength, and a value for a range is a mean over photon energy.", "The lowest plasmon is taken as the first energy at which ε₁ rises through zero with an ε₂ under 2, or under 5 if that zero is sharp. The strongest peak of energy loss can lie far higher. Over 8 eV ε₁ often grazes zero, so the plasmon can be many eV wide, and another zero could have counted. Its energy hasn't been tested against measurement."], "structure": {"cell": {"a": 18.202, "b": 4.161, "c": 8.354, "beta": 103.47}, "sites": [["Sc", "4i", 0.1673, 0, 0.0957], ["Sc", "4i", 0.1698, 0, 0.5767], ["Sc", "4i", 0.4945, 0, 0.7491], ["Sn", "4i", 0.3328, 0, 0.6655], ["Bi", "2a", 0, 0, 0], ["Te", "2c", 0, 0, 0.5], ["Te", "4i", 0.3352, 0, 0.1659]], "relaxed_in": "r²SCAN+rVV10", "starting_structure": "a calculated one from the Alexandria database"}, "values": {"unscreened_plasma_energy_of_free_electrons_eV": 3.03, "least_unscreened_plasma_energy_over_polarisations_eV": 2.95, "polarisation_of_plasmon_and_onset": "none, as they are those of the mean ε", "lowest_plasmon_eV": 15.76, "interband_onset_eV": null, "reflectance_percent": {"450 nm": 39, "550 nm": 41, "633 nm": 42, "650 nm": 42}, "permittivity_at_633_nm": {"ε1": 5.2, "ε2": 13}, "interband_ε2": {"0.5 eV": 4.0, "0.75 eV": 11, "1 eV": 14, "1.25 eV": 15, "1.5 eV": 17, "2 eV": 13, "3 eV": 10, "5 eV": 8.1}, "colour_CIELAB": {"L*": 70, "a*": 0, "b*": 2, "C*": 2}, "sunlight_absorbed_by_an_opaque_piece_percent": 57, "daylight_through_a_10_nm_film_percent": 34, "width_of_hyperbolic_range_eV": 0.0, "absorption_of_a_small_sphere_in_water_um2_per_um3": {"400 to 700 nm": 15, "700 to 1350 nm": 5.6}, "mean_interband_ε2_from_800_to_2500_nm": 13}, "ground_state": {"method": "r²SCAN+rVV10", "program": "dft", "energy_above_hull_meV_per_atom": 27, "magnetic_order": "none"}, "notes_on_the_results": {"notes": ["The free electrons' plasma energy is 3.03 eV (3.1 along b, 3.0 at 27° from c and 2.9 at 14° from a). The mean ε₁ first rises through zero at 0.59 eV, but with an ε₂ of 11 that is too damped to count as a plasmon. The lowest zero that is sharp, or has little loss, is the plasmon at 15.76 eV.", "Up to 8 eV, the mean ε₂ of the transitions between bands has local peaks of 17 at 1.5 eV and 7.2 at 6.8 eV. It is already over 1 at 0.3 eV, the lowest energy that is looked at, so no onset is given. A clear window, in which it stays under 1 just above the plasmon, is looked for only where the plasmon lies under 5 eV.", "At 633 nm, depending on the polarisation, the reflectance runs from 41 to 43%, a contrast of 2 points.", "The absorption of a small sphere of it in water has no strong, clear peak between 0.5 and 5 eV, but rises to 58 μm² per μm³ by 5 eV. The sphere's plasmon needs ε₁ near −3.5 and a small ε₂.", "From 4.53 eV to 5.87 eV, ε₁ is negative for one polarisation and positive for another, and that is the widest of several such stretches. But to count as hyperbolic it has to be larger in size than ε₂ in both, and no such range is 0.05 eV wide. Within that stretch it comes nearest at 5.48 eV, where ε is −1.6 + 6.8i along b and 0.79 + 7.0i at 32° from c."]}, "run_times": {"this_property": ["r²SCAN+rVV10 single point with independent-particle optics (12 atoms, 240 k-points, 120-point k-mesh for the optics, 195 bands, k·p interpolation between the k-points): 66 s on 16 vCPUs (AMD EPYC)."]}}